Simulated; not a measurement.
{"formula": "YSBr", "space_group": "Pmmn", "property": "band gap", "method": {"name": "HSE06, without phonons or spin–orbit coupling, but for the values that name the coupling", "program": "dft", "known_error": "In our tests on 150 semiconductors to which it gave 1 to 4 eV, HSE06 missed the measured gap by 0.3 eV on average, and was up to about 1 eV too narrow in ionic ones."}, "caution": "The crystal's structure or ground state is in some doubt; see the notes after the results.", "structure": {"origin_choice": 2, "cell": {"a": 4.062, "b": 5.362, "c": 8.009}, "sites": [["Y", "2a", 0.25, 0.25, 0.1416], ["S", "2b", 0.25, 0.75, 0.0882], ["Br", "2b", 0.25, 0.75, 0.6163]], "relaxed_in": "r²SCAN+rVV10", "starting_structure": "a calculated one, made by putting other elements into a structure from the Materials Project or the Crystallography Open Database and relaxing it with the learned potential PET-OMat"}, "values": {"band_gap_eV": 3.85, "gap_type": "direct", "valence_top_at": "Γ", "conduction_bottom_at": "Γ", "least_direct_gap_eV": 3.85, "band_gap_with_spin_orbit_eV": 3.82}, "ground_state": {"method": "r²SCAN+rVV10", "program": "dft", "energy_above_hull_meV_per_atom": 0, "band_gap_eV": 3.22, "magnetic_order": "none"}, "notes_on_the_results": {"notes": ["The gap with spin–orbit coupling is HSE06's, less the 0.03 eV that the coupling takes from the gap in r²SCAN on this structure.", "The remaining notes are on the crystal's structure and ground state.", "The crystal's relaxation moved far from the starting structure."]}, "run_times": {"this_property": ["HSE06 single point with band energies (6 atoms, 32 k-points, bands at 2 k-points): 11 s on 16 vCPUs (AMD EPYC).", "r²SCAN single point, 2 runs (6 atoms): 3 s (48 k-points) and 4 s (210 k-points) on 4 vCPUs (AMD EPYC).", "r²SCAN single point with band energies, 2 runs (6 atoms, 48 k-points): 3 s (bands at 4 k-points) and 4 s (bands at 84 k-points) on 4 vCPUs (AMD EPYC).", "r²SCAN+SOC single point with band energies (6 atoms, 48 k-points, with a search for the band edges over many further k-points): 5 s on 16 vCPUs (AMD EPYC).", "Together these used 5.2 vCPU-minutes.", "Of these, the runs added for a study of the band edges with spin–orbit coupling (methods run: r²SCAN, r²SCAN+SOC) used 2.3 vCPU-minutes.", "A calculation may also rest on runs that weren't added for it."]}}